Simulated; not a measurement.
{"formula": "Na8PbO6", "space_group": "R-3", "property": "Bader charges", "method": {"name": "r²SCAN, with Bader's analysis of the density", "program": "our DFT code", "known_error": "In our tests on over 100 crystals, our DFT code's and VASP's mean charges of an element differed by 0.01 e in the median, and by about 0.3 e at most, in perchlorates, where our DFT code's match a calculation with all the electrons."}, "notes": ["A Bader charge is not an oxidation state: in a salt it's usually smaller, and in an alloy it also counts how the atoms share the space.", "Our own script averages the atoms' charges, and gives any maximum of the density on a bond between two like atoms of a non-metal or metalloid to those atoms.", "The values leave out spin–orbit coupling.", "The remaining notes are on the crystal's structure and ground state.", "The gap in r²SCAN is typically 20 to 30% too narrow, by our tests."], "values": {"mean_charges_e": {"Na": 0.83, "Pb": 1.92, "O": -1.43}, "mean_basin_volumes_Å3": {"Na": 8.6, "Pb": 15.2, "O": 18.9}}, "structure": {"cell": {"a": 6.335, "c": 17.081}, "sites": [["Na", "6c", 0, 0, 0.3404], ["Na", "18f", 0.0196, 0.3772, 0.8841], ["Pb", "3a", 0, 0, 0], ["O", "18f", 0.013, 0.3027, 0.075]], "relaxed_in": "r²SCAN", "starting_structure": "a calculated one, made by putting other elements into a structure from the Materials Project or the Crystallography Open Database and relaxing it with the learned potential PET-OMat"}, "ground_state": {"method": "r²SCAN", "program": "our DFT code", "energy_above_hull_meV_per_atom": 26, "magnetic_order": "none"}, "run_times": {"this_property": ["Our DFT code, r²SCAN single point with Bader charges (15 atoms, 6×6×6 k-mesh): 25 s on 4 vCPUs (Intel Xeon)."]}}